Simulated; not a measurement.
{"formula": "CrTeBr", "space_group": "P3m1", "property": "band gap", "method": {"name": "HSE06, without phonons or spin–orbit coupling, but for the values that name the coupling", "program": "dft", "known_error": "In our tests on 44 magnetic insulators of 3d metals, HSE06 missed the measured gap, mostly an edge of absorption, by 0.7 eV on average, and was usually too wide."}, "notes": ["The least direct gap is taken within one spin.", "HSE06's band edges were sought on its k-mesh, at points where the ground state's bands lie at or near their edges, and where its own levels pointed to a narrower gap. So a place that symmetry doesn't fix is usually taken from those bands, and is only rough.", "That is with the moments along c, and is only an estimate, since a magnet's band edges may be other states in the two methods.", "Coordinates of k are in the reciprocal axes of the conventional cell.", "The remaining notes are on the crystal's structure and ground state.", "r²SCAN+rVV10 can choose the wrong magnetic order, or give one to a crystal that really has none."], "caution": "The crystal's structure or ground state is in some doubt; see the notes after the results.", "structure": {"cell": {"a": 3.771, "c": 6.477}, "sites": [["Cr", "1a", 0, 0, 0], ["Te", "1b", "1/3", "2/3", 0.24], ["Br", "1c", "2/3", "1/3", 0.7663]], "relaxed_in": "r²SCAN+rVV10", "starting_structure": "a calculated one from the Alexandria database"}, "values": {"band_gap_eV": 1.03, "gap_type": "between opposite spins", "valence_top_at": "Γ", "conduction_bottom_at": "K", "least_direct_gap_eV": 2.23, "least_direct_gap_at": "near k = (0.01, 0.26, 0.3)", "band_gap_with_spin_orbit_eV": 0.77}, "ground_state": {"method": "r²SCAN+rVV10", "program": "dft", "energy_above_hull_meV_per_atom": 0, "band_gap_eV": 0.73, "band_gap_with_spin_orbit_eV": 0.47, "magnetic_order": "ferromagnetic", "kind_of_order_is_decided_in_this_method": false}, "notes_on_the_results": {"notes": ["The valence top is in the minority spin, and the conduction bottom in the other.", "The gap with spin–orbit coupling is HSE06's, less the 0.26 eV that the coupling takes from the gap in r²SCAN+rVV10 on this structure.", "The remaining notes are on the crystal's structure and ground state.", "The crystal's relaxation began in space group Cm with 3 atoms in the primitive cell, and ended within 0.03 Å of the higher symmetry of space group P3m1.", "The magnetic order is undecided, since the lowest states are too close to rank with confidence.", "The gap depends on the order: in r²SCAN+rVV10 and on the same k-points, another state, with opposed spins and no net moment, has a gap that is 0.24 eV wider."]}, "run_times": {"this_property": ["HSE06 single point with band energies, 2 runs (3 atoms, 144 k-points, bands at 3 k-points, spin-polarised): 48 to 53 s each on 16 vCPUs (Intel Xeon).", "PBEsol+U single point, 6 runs (3 atoms, 36 k-points, spin-polarised): 6 to 7 s each on 4 vCPUs (Intel Xeon), summing to 39 s.", "PBEsol+U search for the lowest filling of the orbitals (3 atoms, 36 k-points, spin-polarised, light settings): 17 s on 4 vCPUs (Intel Xeon).", "Together these used 31 vCPU-minutes."]}}